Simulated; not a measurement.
{"material": "amorphous SiO₂/largely crystalline HfO₂ with an oxide layer of 75% Tl and 25% Ti", "family": "dipole layers between amorphous silica and largely crystalline hafnia", "design": {"dopant": "Tl", "codopant": "Ti", "share": 25}, "added_cations_1e14_per_cm2": {"Ti": 1.81, "Tl": 5.44}, "method": "Learned potentials made this structure. NEP89 quenched the two films, and PET-MAD relaxed them, and then, with every mass set to 25 u, melted the middle of the stack at 5000 K, held it at 3200 K for 4.5 ps, cooled it to 1400 K in 9 ps and then to 100 K, and relaxed it. r²SCAN at 500 eV (PAW, Γ point, dipole correction) then relaxed it for up to 12 steps, towards 0.12 eV/Å. Atoms tagged 0 stayed where the potentials put them, and those tagged 2 moved as one body. The undoped stacks' and crystalline oxides' values were calculated beforehand in the DFT code, with the same PAW files. A threshold shift is the vacuum step of a blank, which is the same stack with a layer of HfO₂, less this stack's.", "check_against_measurements": "This method missed its check: for six elements, differences between mean shifts were 0.32 V off, where 0.25 was allowed and predicting no change gives 0.44. That supports a large change's direction, and not its size. The other quantities are unchecked. Measured with Ti alone, in other stacks: about +0.25 V for 1 nm of its oxide (Maeng et al., Applied Physics Letters 96, 082905, 2010). No measured shift was compared for Tl.", "limits": "There is no silicon channel, gate metal or fixed charge, and the layer was put at the interface by hand. The potentials have no explicit long-range electrostatics. PET-MAD's energies favour large dipoles more than r²SCAN's do, so it probably exaggerates differences between layers. The slab's free faces can set its gap. The melt's height is fixed by an assumed volume for each oxide, which the added thickness mostly repeats.", "note": "This is one small glass. Its step scatters from glass to glass by 0.6 to 1.2 V, depending on the layer, so only the mean of many is a prediction. A state's shares are as the DFT code divides it among the atoms, and another division would give other shares.", "zero_of_the_shifts": "The blank only adds HfO₂ to HfO₂, which should shift nothing, yet its vacuum step lies 0.26 ± 0.05 V from that of the stack with no layer, for an unknown cause. So the zero of these shifts is unsure by about that much, and those from the blank were mostly more negative than the measured ones.", "threshold_shift_of_all_cells_V": {"mean": -0.962, "standard_error": 0.072, "cells": 125, "mean_from_the_stack_with_no_layer": -0.69}, "r2SCAN": {"vacuum_step_hafnia_less_silica_eV": -1.247, "slab_gap_eV": 3.604, "highest_filled_state_shares": {"O": 0.58, "Si": 0.02, "Hf": 0.01, "Tl": 0.36, "Ti": 0.02}, "lowest_empty_state_shares": {"O": 0.31, "Si": 0.01, "Hf": 0.08, "Tl": 0.54, "Ti": 0.06}, "threshold_shift_V": -0.397, "largest_force_left_eV_per_angstrom": 0.113, "dopants": {"Ti": {"effective_coordination_number": 3.73, "oxygen_bond_angstrom": 1.835, "share_of_its_oxygens_on_Si": 0.44, "share_of_its_oxygens_on_Hf": 0.44}, "Tl": {"effective_coordination_number": 2.87, "oxygen_bond_angstrom": 2.616, "share_of_its_oxygens_on_Si": 0.56, "share_of_its_oxygens_on_Hf": 0.38}}, "Si_O_Si_bridges": 44, "oxygens_on_one_Si": 8, "O_O_bonds": 0}, "structure_from_the_learned_potentials": {"cell_angstrom": [10.5, 10.5, 29.0], "elements": "O O O O O O Si Si Si O O O Si O Si Si Si Si O O O O O Si O O O Si O O Si O O O Si O O O Si O O Si O O O O O Si Si O Si O O O O O Si O O Si O Si O Si Si Si O O Si O O O O Hf Hf O Hf Hf O O Hf O O O Hf O O O O O O O Hf O Hf O O O O O Hf Hf O O O Hf Hf Hf O Hf O Hf O O O Hf O Hf O O O O O Hf O O O O O Hf O O Hf O Hf O O O Hf O O Hf Hf O Tl Tl Tl Ti O Tl O O O Ti O Tl O Tl O", "tags": "110011000000110100011000011101011011011011000001000010111000010101010111122221121222212121222121212221222112111121121212212111122212111111112212111111111111111", "positions_angstrom": [[0.099, 5.694, 12.484], [7.456, 1.701, 13.689], [2.245, 6.961, 5.903], [9.739, 0.756, 5.116], [2.118, 1.65, 11.014], [8.6, 4.222, 11.632], [4.377, 3.445, 6.684], [8.325, 4.834, 6.464], [2.793, 5.748, 6.831], [3.972, 4.904, 6.052], [1.731, 2.239, 8.754], [9.006, 8.667, 5.444], [5.795, 10.124, 12.073], [3.542, 0.293, 9.275], [6.05, 4.673, 8.692], [8.33, 0.802, 12.648], [5.438, 9.182, 6.52], [8.047, 7.608, 6.241], [8.058, 1.578, 6.887], [6.96, 5.877, 14.102], [3.411, 7.075, 10.742], [2.16, 9.079, 7.653], [0.265, 2.458, 6.693], [9.608, 6.411, 8.475], [4.755, 3.789, 8.244], [7.086, 3.765, 9.597], [5.423, 3.282, 14.411], [2.28, 0.13, 10.306], [3.973, 8.956, 5.845], [6.17, 3.111, 11.899], [6.451, 1.424, 6.764], [9.724, 0.434, 13.354], [5.157, 0.875, 12.926], [10.213, 9.863, 7.323], [10.021, 4.93, 11.236], [0.478, 3.749, 10.621], [1.187, 9.284, 5.246], [5.332, 5.785, 9.623], [7.489, 1.642, 16.495], [9.506, 5.06, 7.577], [9.588, 5.998, 10.025], [5.97, 2.284, 13.302], [5.422, 9.258, 8.163], [1.712, 4.614, 7.303], [3.032, 2.526, 6.57], [6.487, 8.022, 6.114], [5.645, 2.652, 6.052], [3.664, 5.892, 9.664], [9.346, 2.083, 6.027], [3.34, 6.514, 8.143], [2.411, 8.58, 6.117], [6.914, 4.845, 7.311], [1.343, 0.182, 16.081], [8.411, 7.38, 7.85], [0.947, 9.852, 9.653], [7.385, 9.947, 12.446], [1.876, 3.078, 10.176], [0.404, 7.352, 8.246], [8.251, 6.157, 5.527], [1.647, 2.975, 7.325], [6.047, 0.08, 5.961], [3.456, 8.198, 11.953], [5.942, 1.275, 8.297], [7.54, 3.147, 11.036], [10.173, 9.781, 5.702], [5.128, 0.084, 9.061], [8.738, 3.546, 5.543], [5.797, 10.438, 10.5], [0.667, 8.96, 8.267], [8.278, 1.675, 11.228], [2.72, 9.579, 11.473], [5.016, 8.702, 12.298], [3.724, 9.376, 18.005], [1.943, 4.453, 22.352], [8.94, 4.447, 22.358], [0.191, 0.311, 22.06], [0.196, 7.036, 23.453], [7.157, 8.129, 19.699], [5.326, 9.48, 20.148], [7.194, 5.562, 22.073], [9.063, 0.253, 18.674], [7.194, 0.313, 22.067], [5.445, 5.893, 23.884], [0.175, 3.033, 21.869], [3.692, 1.783, 23.453], [1.924, 6.802, 20.147], [1.941, 0.643, 23.87], [3.662, 4.195, 18.26], [5.44, 3.081, 23.837], [1.945, 9.417, 20.04], [1.951, 8.336, 23.816], [3.71, 8.285, 21.864], [0.187, 1.785, 23.452], [5.477, 5.349, 16.404], [3.701, 7.038, 23.452], [8.541, 5.531, 16.294], [8.947, 8.334, 23.83], [7.091, 6.914, 18.079], [1.947, 5.896, 23.876], [1.935, 3.083, 23.819], [5.446, 9.698, 22.348], [0.182, 8.021, 19.716], [8.943, 0.638, 23.878], [3.696, 0.313, 22.058], [5.451, 8.335, 23.828], [7.263, 2.934, 19.768], [5.294, 0.17, 18.371], [5.446, 4.447, 22.361], [8.934, 1.659, 20.182], [3.841, 2.894, 19.737], [3.324, 1.347, 18.526], [5.431, 5.565, 18.423], [5.438, 0.638, 23.876], [0.477, 1.344, 18.65], [3.533, 6.683, 18.161], [7.19, 1.784, 23.46], [7.162, 4.382, 18.388], [8.942, 9.697, 22.351], [7.824, 1.857, 18.098], [8.949, 5.891, 23.882], [3.7, 3.034, 21.871], [5.582, 1.718, 19.645], [3.698, 5.56, 22.068], [1.843, 10.456, 18.004], [7.664, 3.052, 15.808], [5.424, 4.201, 20.21], [7.2, 9.727, 18.392], [8.934, 3.081, 23.836], [7.188, 3.031, 21.875], [1.944, 9.702, 22.344], [8.99, 9.433, 20.239], [0.192, 5.559, 22.067], [3.655, 8.081, 19.699], [1.936, 3.905, 20.178], [0.036, 2.94, 19.784], [8.95, 4.239, 20.193], [0.05, 9.36, 18.174], [0.334, 6.682, 18.127], [1.915, 5.477, 18.658], [5.402, 6.974, 19.943], [0.19, 8.284, 21.867], [7.198, 7.038, 23.459], [8.908, 5.551, 18.275], [7.2, 8.282, 21.87], [7.977, 7.862, 15.648], [4.448, 7.58, 15.206], [0.415, 7.935, 13.286], [10.372, 0.91, 15.132], [2.896, 4.442, 10.069], [3.455, 2.787, 15.748], [0.162, 4.227, 18.244], [8.912, 6.96, 19.823], [0.219, 2.539, 15.029], [6.866, 4.721, 15.415], [6.006, 0.935, 16.591], [7.23, 6.743, 11.906], [2.828, 7.604, 13.285], [0.317, 4.934, 15.05], [8.804, 0.616, 16.269]]}, "structure_after_r2SCAN": {"cell_angstrom": [10.5, 10.5, 29.0], "elements": "O O O O O O Si Si Si O O O Si O Si Si Si Si O O O O O Si O O O Si O O Si O O O Si O O O Si O O Si O O O O O Si Si O Si O O O O O Si O O Si O Si O Si Si Si O O Si O O O O Hf Hf O Hf Hf O O Hf O O O Hf O O O O O O O Hf O Hf O O O O O Hf Hf O O O Hf Hf Hf O Hf O Hf O O O Hf O Hf O O O O O Hf O O O O O Hf O O Hf O Hf O O O Hf O O Hf Hf O Tl Tl Tl Ti O Tl O O O Ti O Tl O Tl O", "tags": "110011000000110100011000011101011011011011000001000010111000010101010111122221121222212121222121212221222112111121121212212111122212111111112212111111111111111", "positions_angstrom": [[0.039, 5.721, 12.486], [7.231, 1.835, 13.646], [2.245, 6.961, 5.903], [9.739, 0.756, 5.116], [2.122, 1.676, 11.005], [8.553, 4.232, 11.645], [4.377, 3.445, 6.684], [8.325, 4.834, 6.464], [2.793, 5.748, 6.831], [3.972, 4.904, 6.052], [1.731, 2.239, 8.754], [9.006, 8.667, 5.444], [5.653, 10.165, 12.078], [3.524, 0.329, 9.231], [6.05, 4.673, 8.692], [8.132, 0.884, 12.671], [5.438, 9.182, 6.52], [8.047, 7.608, 6.241], [8.058, 1.578, 6.887], [6.41, 6.04, 14.003], [3.402, 7.08, 10.748], [2.16, 9.079, 7.653], [0.265, 2.458, 6.693], [9.608, 6.411, 8.475], [4.755, 3.789, 8.244], [7.108, 3.777, 9.558], [5.075, 3.395, 14.221], [2.266, 0.167, 10.27], [3.973, 8.956, 5.845], [6.056, 3.2, 11.798], [6.451, 1.424, 6.764], [9.509, 0.55, 13.413], [4.976, 0.962, 12.816], [10.213, 9.863, 7.323], [9.981, 4.939, 11.243], [0.456, 3.77, 10.62], [1.187, 9.284, 5.246], [5.326, 5.783, 9.624], [6.935, 1.831, 16.444], [9.506, 5.06, 7.577], [9.561, 5.996, 10.019], [5.749, 2.392, 13.192], [5.422, 9.258, 8.163], [1.712, 4.614, 7.303], [3.032, 2.526, 6.57], [6.487, 8.022, 6.114], [5.645, 2.652, 6.052], [3.656, 5.898, 9.668], [9.346, 2.083, 6.027], [3.34, 6.514, 8.143], [2.411, 8.58, 6.117], [6.914, 4.845, 7.311], [0.836, 0.344, 16.064], [8.411, 7.38, 7.85], [0.932, 9.884, 9.628], [7.221, 10.011, 12.529], [1.856, 3.097, 10.174], [0.404, 7.352, 8.246], [8.251, 6.157, 5.527], [1.647, 2.975, 7.325], [6.047, 0.08, 5.961], [3.37, 8.219, 11.942], [5.942, 1.275, 8.297], [7.482, 3.188, 11.023], [10.173, 9.781, 5.702], [5.11, 0.087, 9.049], [8.738, 3.546, 5.543], [5.745, 10.399, 10.496], [0.667, 8.96, 8.267], [8.149, 1.694, 11.226], [2.695, 9.607, 11.423], [4.909, 8.735, 12.348], [3.112, 9.562, 17.937], [1.29, 4.645, 22.262], [8.287, 4.639, 22.268], [-0.462, 0.504, 21.97], [-0.456, 7.228, 23.363], [6.51, 8.324, 19.597], [4.687, 9.679, 20.059], [6.541, 5.754, 21.983], [8.45, 0.449, 18.624], [6.541, 0.505, 21.977], [4.793, 6.085, 23.794], [-0.477, 3.225, 21.779], [3.04, 1.976, 23.363], [1.288, 6.992, 20.045], [1.288, 0.836, 23.78], [3.031, 4.372, 18.152], [4.787, 3.273, 23.747], [1.311, 9.604, 19.972], [1.298, 8.528, 23.726], [3.057, 8.478, 21.775], [-0.465, 1.977, 23.362], [4.867, 5.456, 16.275], [3.048, 7.231, 23.362], [7.932, 5.712, 16.212], [8.294, 8.526, 23.74], [6.43, 7.113, 17.968], [1.294, 6.089, 23.786], [1.282, 3.275, 23.729], [4.794, 9.89, 22.258], [-0.469, 8.205, 19.63], [8.29, 0.83, 23.788], [3.043, 0.505, 21.968], [4.798, 8.527, 23.738], [6.623, 3.128, 19.686], [4.672, 0.373, 18.294], [4.793, 4.64, 22.271], [8.298, 1.858, 20.131], [3.201, 3.101, 19.647], [2.707, 1.528, 18.48], [4.797, 5.748, 18.32], [4.785, 0.83, 23.786], [-0.135, 1.525, 18.62], [2.902, 6.868, 18.064], [6.538, 1.977, 23.37], [6.517, 4.565, 18.293], [8.289, 9.89, 22.261], [7.227, 2.061, 18.044], [8.296, 6.083, 23.792], [3.048, 3.226, 21.782], [4.951, 1.929, 19.545], [3.045, 5.752, 21.978], [1.246, 10.638, 17.995], [7.16, 3.236, 15.763], [4.776, 4.406, 20.116], [6.572, 9.929, 18.32], [8.281, 3.274, 23.746], [6.536, 3.223, 21.785], [1.292, 9.894, 22.255], [8.351, 9.614, 20.159], [-0.46, 5.751, 21.977], [3.028, 8.26, 19.612], [1.291, 4.118, 20.081], [-0.608, 3.138, 19.696], [8.3, 4.443, 20.101], [-0.572, 9.552, 18.108], [-0.318, 6.868, 18.047], [1.276, 5.674, 18.556], [4.762, 7.157, 19.849], [-0.462, 8.476, 21.777], [6.546, 7.23, 23.369], [8.267, 5.731, 18.202], [6.547, 8.475, 21.78], [7.528, 8.018, 15.515], [4.149, 7.773, 15.208], [0.274, 7.995, 13.302], [9.896, 1.117, 15.204], [2.884, 4.452, 10.068], [3.097, 2.952, 15.612], [-0.498, 4.407, 18.148], [8.254, 7.152, 19.72], [-0.25, 2.756, 15.142], [6.305, 4.872, 15.319], [5.433, 1.152, 16.505], [7.112, 6.86, 11.882], [2.662, 7.658, 13.248], [-0.152, 5.102, 15.144], [8.263, 0.807, 16.261]]}, "run_times": ["melt and quench of 2 cells with the learned potential PET-MAD, 64 runs (159 atoms): 1,997 to 5,311 s each on 4 vCPUs (AMD EPYC, Intel Xeon).", "r²SCAN relaxation, 125 runs (159 atoms): 112 to 1,273 s each on 16 vCPUs (AMD EPYC, Intel Xeon).", "HSE06 single point, 4 runs (159 atoms): 459 to 720 s each on 16 vCPUs (AMD EPYC)."]}